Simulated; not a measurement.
{"formula": "CaCuSbSe3", "space_group": "P2_1/m", "property": "electric field gradients and quadrupole couplings", "method": {"name": "r²SCAN", "program": "dft", "known_error": "In our tests on 74 crystals, 83 quadrupole couplings of various elements lay typically 10% from the measured ones, and within 25% four times in five, though small ones can be far off."}, "notes": ["The gradients are for atoms at rest. Vzz is the tensor's principal value of largest size. A coupling is the size of eQVzz/h, for the isotope's tabulated quadrupole moment Q (Stone, IAEA, INDC(NDS)-0833, 2021). A site's number counts its element's sites in the structure's order.", "Spin–orbit coupling is left out, which can move the gradients at and beside Sb. In our tests it moved some heavy elements' by next to nothing, and Bi's in Bi₂Se₃ by over half.", "The remaining notes are on the crystal's structure and ground state.", "r²SCAN puts Cu's and Ag's filled d levels too high, so such a compound's gap is typically 0.6 to 1.1 eV too narrow, and can close.", "With spin–orbit coupling a gap in r²SCAN is usually too narrow, so it needn't be nearer the real one than the gap without."], "values": {"sites": {"Ca": {"Vzz_1e21_V_per_m2": 0.97, "asymmetry": 0.01, "isotope": "43Ca", "quadrupole_coupling_size_MHz": 0.957, "highest_NQR_line_MHz": 0.205}, "Cu": {"Vzz_1e21_V_per_m2": 2.38, "asymmetry": 0.16, "Vzz_axis": "towards a neighbouring Se", "isotope": "63Cu", "quadrupole_coupling_size_MHz": 12.7, "highest_NQR_line_MHz": 6.36}, "Sb": {"Vzz_1e21_V_per_m2": -6.55, "asymmetry": 0.35, "isotope": "121Sb", "quadrupole_coupling_size_MHz": 85.9, "highest_NQR_line_MHz": 25.2}, "Se1": {"Vzz_1e21_V_per_m2": -10.3, "asymmetry": 0.24}, "Se2": {"Vzz_1e21_V_per_m2": -3.09, "asymmetry": 0.62}, "Se3": {"Vzz_1e21_V_per_m2": -3.86, "asymmetry": 0.8}}}, "structure": {"cell": {"a": 8.451, "b": 4.002, "c": 8.804, "beta": 101.53}, "sites": [["Ca", "2e", 0.1745, 0.25, 0.2443], ["Cu", "2e", 0.073, 0.25, 0.5743], ["Sb", "2e", 0.6667, 0.25, 0.1598], ["Se", "2e", 0.1022, 0.25, 0.8702], ["Se", "2e", 0.5811, 0.25, 0.8341], ["Se", "2e", 0.7755, 0.25, 0.495]], "relaxed_in": "r²SCAN", "starting_structure": "a calculated one from the Alexandria database"}, "ground_state": {"method": "r²SCAN", "program": "dft", "energy_above_hull_meV_per_atom": 84, "magnetic_order": "none"}, "notes_on_the_results": {"notes": ["By Löwdin's projections, Cu's d orbitals hold 9.83 electrons, and dxy + dx²−y² − (dxz + dyz)/2 − dz² is 0.00, with z along the axis of Vzz. These counts move charge from anions to cations, so they compare only between sites with like neighbours, and to about 0.03 electron. A positive imbalance makes Vzz more positive, but uneven p orbitals, which aren't counted, often outweigh it."]}, "run_times": {"this_property": ["r²SCAN single point with electric field gradients (12 atoms, 150 k-points): 37 s on 4 vCPUs (AMD EPYC).", "r²SCAN single point (12 atoms, 150 k-points): 44 s on 4 vCPUs (AMD EPYC).", "Together these used 5.4 vCPU-minutes."]}}